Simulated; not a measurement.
{"formula": "C10H8CdCl2N2", "space_group": "Pban", "property": "Seebeck coefficient against doping and temperature", "of": {"carriers": "electrons"}, "method": {"name": "Boltzmann equation at a constant relaxation time, on HSE06's bands with spin–orbit coupling, as our own script fitted them to its levels and r²SCAN's", "program": "The DFT code and BoltzTraP2 26.3.1", "known_error": "In our only tests with gaps over 1 eV in r²SCAN, on three oxides and TiCoSb, whose gaps reach 2.2 eV, it fell short of all 14 measured coefficients, typically by a third."}, "notes": ["BoltzTraP2 interpolated the bands from 123 k-points that symmetry leaves distinct, and misses further points near the edges by about 3 meV.", "Each mass is that of one parabolic band with as many electrons and the same conductivity or Seebeck coefficient.", "While one sign of carrier conducts, the coefficient depends on how the relaxation time changes with energy, and not on its length. The second set of values has scattering in proportion to the density of states, which in doped crystals missed measurements by more, nearly always falling short, and sometimes had the wrong sign.", "The highest power factor is sought among the dopings of 10¹⁷ to 10²¹ per cm³ that give the coefficient the carriers' own sign, and leave the Fermi level within 0.5 eV of the gap.", "Doping only moves the Fermi level in the static crystal's bands, which is crude at 10²¹ per cm³. Phonon drag and polarons are left out, and whether the crystal can be so doped or so heated isn't calculated.", "The remaining notes are on the crystal's structure and ground state.", "The gap in r²SCAN+rVV10 is typically 20 to 30% too narrow, by our tests."], "caution": "Some of these results are doubtful; see the notes after them.", "values": {"net_doping_per_cm3": [1e+18, 1e+19, 1e+20, 1e+21], "seebeck_coefficient_microvolt_per_K": {"300 K": [-689, -491, -293, -95], "600 K": [-733, -534, -335, -130], "900 K": [-751, -553, -354, -147]}, "seebeck_coefficient_with_scattering_by_density_of_states_microvolt_per_K": {"300 K": [-687, -489, -298, -128], "600 K": [-760, -562, -364, -161], "900 K": [-779, -581, -382, -174]}, "seebeck_coefficient_by_axis_microvolt_per_K": {"a": {"300 K": [-608, -409, -209, 1], "600 K": [-652, -454, -254, -46], "900 K": [-678, -480, -280, -76]}, "b": {"300 K": [-610, -411, -211, 16], "600 K": [-644, -446, -245, -21], "900 K": [-664, -466, -265, -47]}, "c": {"300 K": [-701, -503, -305, -101], "600 K": [-739, -540, -341, -133], "900 K": [-755, -557, -357, -150]}}, "conductivity_over_relaxation_time_1e18_per_ohm_m_s": {"300 K": [0.0056, 0.056, 0.55, 5.0], "600 K": [0.005, 0.05, 0.5, 4.7], "900 K": [0.0047, 0.047, 0.47, 4.5]}, "conductivity_over_relaxation_time_by_axis_1e18_per_ohm_m_s": {"a": {"300 K": [0.0015, 0.015, 0.13, 0.48], "600 K": [0.00069, 0.0068, 0.064, 0.35], "900 K": [0.00045, 0.0044, 0.042, 0.27]}, "b": {"300 K": [0.00078, 0.0078, 0.071, 0.25], "600 K": [0.00035, 0.0035, 0.033, 0.16], "900 K": [0.00022, 0.0022, 0.021, 0.12]}, "c": {"300 K": [0.015, 0.15, 1.5, 14], "600 K": [0.014, 0.14, 1.4, 14], "900 K": [0.013, 0.13, 1.3, 13]}}, "fermi_level_above_the_conduction_band_bottom_eV": {"300 K": [-0.15, -0.09, -0.03, 0.06], "600 K": [-0.34, -0.22, -0.1, 0.05], "900 K": [-0.54, -0.37, -0.18, 0.03]}, "conductivity_mass_in_electron_masses": {"300 K": [5.0, 5.0, 5.1, 5.6], "600 K": [5.6, 5.6, 5.6, 6.0], "900 K": [6.0, 6.0, 6.0, 6.3]}, "seebeck_mass_in_electron_masses": {"300 K": [4.5, 4.5, 4.5, 3.4], "600 K": [3.2, 3.2, 3.1, 2.5], "900 K": [2.5, 2.5, 2.4, 2.0]}, "highest_power_factor_over_relaxation_time_1e10_W_per_m_K2_s": {"300 K": 6.5, "600 K": 9.2, "900 K": 10}, "doping_at_that_power_factor_per_cm3": {"300 K": 4e+20, "600 K": 5e+20, "900 K": 6e+20}, "seebeck_coefficient_at_that_power_factor_microvolt_per_K": {"300 K": -179, "600 K": -186, "900 K": -190}, "gap_of_these_bands_eV": 3.93}, "structure": {"origin_choice": 2, "cell": {"a": 11.729, "b": 12.008, "c": 3.721}, "sites": [["N", "4g", 0.0506, 0.25, 0], ["H", "8m", 0.0429, 0.0869, 0.1677], ["H", "8m", 0.1686, 0.5783, 0.1708], ["Cd", "2a", 0.25, 0.25, 0], ["C", "4g", 0.6872, 0.25, 0], ["C", "8m", 0.0079, 0.6585, 0.0904], ["C", "8m", 0.1258, 0.6545, 0.0914], ["Cl", "4j", 0.25, 0.094, 0.5]], "relaxed_in": "r²SCAN+rVV10", "starting_structure": "a measured one from the Crystallography Open Database"}, "ground_state": {"method": "r²SCAN+rVV10", "program": "dft", "energy_above_hull_meV_per_atom": 189, "magnetic_order": "none"}, "notes_on_the_results": {"notes": ["The electrons are so heavy that they may hop rather than move in bands, which the calculation assumes.", "The bands are r²SCAN's, corrected by a fit to HSE06's own levels at 46 k-points. Near the edges the fit misses a point that is left out of it by about 16 meV, on average.", "The bands have a gap of 3.93 eV, against a gap of 3.05 eV in r²SCAN with spin–orbit coupling.", "Within 0.3 eV of their bottom, the conduction bands have minima at the zone-boundary point k = (0, 0, 0.5) (one valley) and at the zone-boundary point k = (0, 0.5, 0.5) (one valley, 0.02 eV higher). Here k is in the reciprocal axes of the conventional cell. Near the valence band's top the fit misses one of HSE06's own levels by 59 meV. Valleys with a barrier of under 15 meV between them count as one.", "The values without an axis are for grains of all orientations side by side. It can conduct under 5% as well along a and along b as it does at best, so the coefficient there is of little use."]}, "run_times": {"this_property": ["r²SCAN single point (46 atoms, 20 k-points): 20 s on 4 vCPUs (AMD EPYC).", "r²SCAN single point (46 atoms, 90 k-points): 13 s on 16 vCPUs (AMD EPYC).", "r²SCAN single point with band energies, 2 runs (46 atoms, 20 k-points): 6 s (bands at 8 k-points) and 17 s (bands at 59 k-points) on 16 vCPUs (AMD EPYC).", "r²SCAN+SOC single point with band energies, 6 runs (46 atoms, 20 k-points): from 23 s (bands at 4 k-points) to 2.0 min (bands at 69 k-points) on 16 vCPUs, summing to 4.8 min.", "Gaussian-process model of a hybrid's correction to the bands, 4 runs: 1 s each on 4 vCPUs (AMD EPYC), summing to 4 s.", "HSE06+SOC single point with band energies, 4 runs (46 atoms, 6 k-points, light settings): from 1.9 min to 3.0 min (both of those: bands at 12 k-points) on 32 vCPUs (Intel Xeon), summing to 9.7 min.", "BoltzTraP2, band interpolation and Boltzmann transport (46 atoms, 22 bands, 123 irreducible k-points): 3 s on 4 vCPUs (AMD EPYC).", "BoltzTraP2, band interpolation and search for valleys (46 atoms, 22 bands, 123 irreducible k-points): 2 s on 4 vCPUs (AMD EPYC).", "Together these used 6.6 vCPU-hours."]}}